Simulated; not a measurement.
{"formula": "Nb2CS", "space_group": "P6_3/mmc", "property": "orbital make-up of the electronic states", "method": {"name": "r²SCAN, with Löwdin's projections of the states", "program": "our DFT code", "known_error": "In our tests on 61 crystals, our DFT code and VASP agreed within 0.05 eV on a centre and 1 point on a share nine times in ten, but another choice of orbitals often changes a share by 10 to 60% of itself, and typically moves a centre by 0.1 eV, or by 0.3 for an early metal's d and 0.7 for a metal's p."}, "notes": ["Our DFT code projects the states on free atoms' orbitals, made orthogonal by Löwdin's method, and our own script averages over energy, so counts and shares are approximate.", "A shell's centre is the mean energy of the middle 80% of its filled states, over all its element's atoms, and its marks are the means around their 10% and 90% points. Its count includes its share of the bonds, so a formally empty shell has one too.", "Energies are from the Fermi level, and states are counted down to −17 eV. A shell may have gaps between its marks, so its centre is a mean and needn't be a level. Weight in a distant band can pull a mark far out, and the centre too.", "Densities of states are of both spins, and are converged to about 5%, except beside narrow peaks and in dips. Those at the Fermi level are averaged over about 0.1 eV, so beside a steep edge they take in its tail.", "The rest of the states lies in shells that aren't named, such as most elements' outer s, or in no orbital, as between the atoms. Most metals' empty p shells aren't projected on, so their neighbours' counts and shares take in part of that weight."], "values": {"filled_shells": {"Nb 4d": {"electrons_per_atom": 4.1, "centre_eV": -4.13, "lower_mark_eV": null, "upper_mark_eV": -0.8}, "C 2p": {"electrons_per_atom": 3.2, "centre_eV": -4.98, "lower_mark_eV": -6.6, "upper_mark_eV": -3.6}, "S 3p": {"electrons_per_atom": 4.6, "centre_eV": -5.69, "lower_mark_eV": -7.5, "upper_mark_eV": -3.2}}, "states_at_the_fermi_level_per_eV_per_atom": 0.44, "mean_states_per_eV_per_atom_in_ranges_from_the_fermi_level": {"−1.5 to 0 eV": 0.31, "−0.3 to 0 eV": 0.38, "0 to 0.3 eV": 0.42, "0 to 1.5 eV": 0.74}, "shares_at_the_fermi_level_percent": {"Nb 4d": 83, "S 3p": 7, "C 2p": 4, "the rest": 5}, "states_at_the_fermi_level_per_eV_per_atom_of_its_element": {"Nb 4d": 0.74, "C 2p": 0.079, "S 3p": 0.12}}, "structure": {"cell": {"a": 3.327, "c": 11.53}, "sites": [["Nb", "4f", "1/3", "2/3", 0.594], ["C", "2a", 0, 0, 0], ["S", "2c", "1/3", "2/3", 0.25]], "relaxed_in": "r²SCAN", "starting_structure": "a calculated one from the Materials Project"}, "ground_state": {"method": "r²SCAN", "program": "our DFT code", "energy_above_hull_meV_per_atom": 17, "magnetic_order": "none"}, "notes_on_the_results": {"notes": ["Part of Nb 4d lies far down, among the s bands, which pull its lower mark down to −9.6 eV, so that isn't given as a value.", "Within 1.5 eV of the Fermi level the density of states, per eV and atom and averaged over about 0.1 eV, is highest (1.15) at +1.40 eV. Within 1.5 eV of the Fermi level it is lowest (0.24) at the lower end of that range."]}, "run_times": {"this_property": ["Our DFT code, r²SCAN single point with density of states (8 atoms, 432 k-points, 3,174-point k-mesh for the density of states): 33 s on 4 vCPUs (AMD EPYC)."]}}